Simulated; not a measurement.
{"formula": "Ti3PtZn2", "space_group": "P4mm", "property": "Bader charges", "method": {"name": "r²SCAN, with Bader's analysis of the density", "program": "our DFT code", "known_error": "In our tests on over 100 crystals, our DFT code's and VASP's mean charges of an element differed by 0.01 e in the median, and by about 0.3 e at most, in perchlorates, where our DFT code's match a calculation with all the electrons."}, "notes": ["Sites are numbered by element in the order of the structure's list, and are given only where an element's atoms differ by 0.05 e or more.", "A Bader charge is not an oxidation state: in a salt it's usually smaller, and in an alloy it also counts how the atoms share the space.", "Our own script averages the atoms' charges, and gives any maximum of the density on a bond between two like atoms of a non-metal or metalloid to those atoms.", "Electrons between the atoms, as in an electride, count as an atom's unless the density has a maximum there.", "The values leave out spin–orbit coupling."], "caution": "The crystal's structure or ground state is in some doubt; see the notes after the results.", "structure": {"cell": {"a": 3.236, "c": 8.918}, "sites": [["Ti", "1a", 0, 0, 0], ["Ti", "1a", 0, 0, 0.3414], ["Ti", "1b", 0.5, 0.5, 0.5242], ["Pt", "1b", 0.5, 0.5, 0.8514], ["Zn", "1a", 0, 0, 0.6877], ["Zn", "1b", 0.5, 0.5, 0.1754]], "relaxed_in": "r²SCAN", "starting_structure": "a calculated one from the Open Quantum Materials Database"}, "values": {"mean_charges_e": {"Ti": 0.92, "Pt": -1.43, "Zn": -0.67}, "charges_of_unlike_sites_e": {"Ti1": 1.42, "Ti2": 0.81, "Ti3": 0.53, "Zn1": -0.31, "Zn2": -1.03}, "mean_basin_volumes_Å3": {"Ti": 12.7, "Pt": 21.5, "Zn": 16.9}}, "ground_state": {"method": "r²SCAN", "program": "our DFT code", "energy_above_hull_meV_per_atom": 84, "magnetic_order": "antiferromagnetic"}, "notes_on_the_results": {"notes": ["The remaining notes are on the crystal's structure and ground state.", "Only some starts reach its moments, and DFT often gives such a metal moments that the real one lacks, so this one's may not be real."]}, "run_times": {"this_property": ["Our DFT code, r²SCAN single point with Bader charges (12 atoms, 486 k-points, spin-polarised): 23 s on 16 vCPUs (AMD EPYC)."]}}